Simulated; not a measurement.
{"formula": "CsBi", "space_group": "P2_1/c", "property": "refractive index and optical absorption", "method": {"name": "r²SCAN+rVV10 by independent particles, moved to HSE06's gap, without excitons, local fields, phonons or spin–orbit coupling", "program": "dft", "known_error": "In our tests on 54 crystals with direct gaps over 1.2 eV, it missed the refractive index measured below the gap by 3% on average, while Abbe numbers were about a quarter too high, and absorption near the edge was often only half the measured."}, "notes": ["If p, d or f levels of Bi form a band edge, spin–orbit coupling mixes them, which can brighten a weak or forbidden transition, though not one that parity forbids, and can shrink the spread between polarisations.", "The onsets share the error of HSE06's gap. In our tests on 56 compounds of Tl, Pb or Bi, HSE06 without spin–orbit coupling missed the measured gap by 0.5 eV on average, and was usually too wide.", "The remaining notes are on the crystal's structure and ground state.", "The ground state's band edges weren't searched for again with spin–orbit coupling, so its gap with that may be too wide. The ground state's two gaps alone don't show whether spin–orbit coupling has inverted the bands.", "Without spin–orbit coupling, the gap in r²SCAN+rVV10 of a compound of Pb, Bi or Po can be far wider than the real one, as it is in PbTe and Bi₂Te₃."], "caution": "Some of these results are doubtful; see the notes after them.", "values": {"refractive_index_at_long_wavelengths": 3.09, "electronic_permittivity": 9.54, "refractive_index_at_589_nm": 3.43, "refractive_index_at_589_nm_by_polarisation": {"at 14° from a": 2.89, "at 38° from c": 3.36, "along b": 3.97}, "birefringence_at_long_wavelengths": 0.749, "birefringence_at_589_nm": 1.079, "abbe_number": null, "onset_of_direct_absorption_at_1_per_μm_eV": 0.85, "onset_above_band_gap_eV": 0.15, "onset_of_direct_absorption_at_10_per_μm_eV": 1.58, "direct_absorption_at_589_nm_per_μm": 30, "efficiency_of_an_ideal_solar_cell_0.5_μm_thick_by_direct_absorption_percent": 21.0}, "structure": {"cell": {"a": 15.297, "b": 7.638, "c": 14.441, "beta": 113.87}, "sites": [["Cs", "4e", 0.1058, 0.1996, 0.4718], ["Cs", "4e", 0.1582, 0.5781, 0.6842], ["Cs", "4e", 0.3458, 0.6226, 0.047], ["Cs", "4e", 0.3808, 0.1428, 0.8684], ["Bi", "4e", 0.0731, 0.7029, 0.3756], ["Bi", "4e", 0.1, 0.0664, 0.7331], ["Bi", "4e", 0.3972, 0.1034, 0.1458], ["Bi", "4e", 0.4326, 0.6625, 0.8146]], "relaxed_in": "r²SCAN+rVV10", "starting_structure": "a calculated one from the Materials Project"}, "ground_state": {"method": "r²SCAN+rVV10", "program": "dft", "energy_above_hull_meV_per_atom": 0, "magnetic_order": "none"}, "notes_on_the_results": {"notes": ["Every transition is moved up by 0.25 eV, which makes the least direct gap 0.71 eV, as in HSE06. That is also its band gap.", "The transition across r²SCAN+rVV10's least direct gap, at Γ, is weak: its Kane energy 2|p|²/m is 0.02 eV, as a mean over polarisations. The first transition at that point whose mean Kane energy is 1 eV or more lies 1.25 eV higher.", "Some polarisation reaches 1 per μm at 0.83 eV, and at 1.27 eV all of them do, a spread of 0.44 eV. The first polarisation lies along b and the last at 36° from c, 90° apart.", "Up to 8 eV, the mean ε₂, smoothed by 0.1 eV, has peaks of 4.2 at 1.1 eV, 10 at 2.3 eV, 9.3 at 3.5 eV and 8.8 at 4.6 eV.", "Light of 589 nm lies above the direct gap, so the index there is the real part of a complex one, which we haven't tested and which can change fast with the wavelength. The mean index doesn't rise from 656 nm to 486, where it is 3.45 and 2.10, so it has no Abbe number.", "Sunlight (AM1.5G) offers 60.4 mA/cm² above the band gap of 0.71 eV, of which a film 500 nm thick on a mirror, with no reflection at its front, absorbs 53.6. With only the radiative loss of a perfect absorber with that gap, a film's efficiency would be 21.0%.", "Spin–orbit coupling, which is left out, narrows the least direct gap by 0.15 eV, and may move the onsets by as much.", "Spin–orbit coupling may invert these bands, which would make this spectrum's edge false."]}, "run_times": {"this_property": ["HSE06 single point with band energies (32 atoms, 4 k-points, bands at 3 k-points): 44 s on 32 vCPUs (AMD EPYC).", "r²SCAN+rVV10 single point with independent-particle optics (32 atoms, 32 k-points, 16-point k-mesh for the optics, 441 bands, k·p interpolation between the k-points): 2.3 min on 16 vCPUs (AMD EPYC).", "r²SCAN+rVV10 single point with independent-particle optics (32 atoms, 32 k-points, 1 k-point for the optics, 46 empty bands): 69 s on 16 vCPUs (AMD EPYC).", "Together these used 78 vCPU-minutes."]}}